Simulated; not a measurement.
{"formula": "BaZn2As2", "space_group": "Fddd", "property": "lattice thermal conductivity", "of": {"temperature_K": 300}, "method": {"name": "the phonons' Boltzmann equation with three-phonon, four-phonon and isotope scattering, and wave-like tunnelling between branches, on forces from r²SCAN+rVV10", "program": "The DFT code, phono3py 4.13 and FourPhonon 1.3, with our own scripts for the force constants", "known_error": "In our test of r²SCAN near 300 K on 44 crystals that are bonded in three dimensions, it lay typically 13% above single crystals' measured values and 50% above polycrystals', and one in ten was off by a factor of 2."}, "notes": ["The crystal is taken as perfectly ordered, and any mixing of its elements on one kind of site, as in a solid solution, would usually lower the conductivity, and greatly if their masses differ widely.", "The conductivity is a mean over directions, for the perfect lattice as it is at 0 K, whether or not that survives to this temperature.", "The force constants were fitted to the forces in 128 randomly displaced supercells, with Born charges found by perturbation theory with r²SCAN.", "The strongest bonds set the cubic forces' share, which says little of a loosely held atom.", "The carriers' medians are weighted by the heat that each mode carries, and that of the free path needn't be the product of the other two. These medians follow whichever modes still carry the heat, so more scattering can raise them.", "Branches are counted from the lowest at each wavevector.", "The phonons' mesh has 980 wavevectors, and a listed mode's share of the heat is that of all its equivalent wavevectors together. The modes nearest Γ also stand for the longer waves that the mesh misses, so their shares, and those of the lowest frequencies, depend on the mesh.", "Tunnelling between branches is in the conductivity, and is left out of the shares of the heat and of the medians.", "Wavevectors q are in the reciprocal axes of the conventional cell."], "caution": "Some of these results are doubtful; see the notes after them.", "values": {"conductivity_W_per_m_K": 1.9, "conductivity_by_axis_W_per_m_K": {"a": 2.0, "b": 1.9, "c": 1.7}, "isotopically_pure_conductivity_W_per_m_K": 1.9, "conductivity_in_100_nm_grains_W_per_m_K": 1.4, "conductivity_by_axis_within_one_100_nm_grain_W_per_m_K": {"a": 1.5, "b": 1.5, "c": 1.4}, "frequency_below_which_heat_is_carried_in_100_nm_grains_cm-1": {"50%": 44, "90%": 114}, "percent_of_heat_by_the_lowest_three_branches_in_100_nm_grains": 61, "lattice_thermal_diffusivity_mm2_per_s": 1.1, "isochoric_heat_capacity_MJ_per_m3_K": 1.67, "heat_carriers": {"median_free_path_nm": 14, "median_speed_km_per_s": 1.9, "median_lifetime_ps": 6.6, "percent_of_heat_capacity_that_carries_half_the_heat": 1.5}, "frequency_below_which_heat_is_carried_cm-1": {"50%": 34, "90%": 99}, "percent_of_heat_by_frequency_cm-1": {"0 to 20": 22, "20 to 40": 36, "40 to 60": 16, "60 to 80": 11, "80 to 100": 6, "100 to 120": 3, "120 to 140": 2, "over 140": 4}, "percent_of_heat_by_branch": {"1": 29, "2": 22, "3": 19, "4": 4, "5": 6, "6": 3, "7 to 30": 17}, "modes_that_carry_the_most_heat": [{"branch": 3, "at": "q = (1/7, 0, 0)", "equivalent_wavevectors": 2, "frequency_cm-1": 21, "speed_km_per_s": 3.4, "lifetime_ps": 59, "percent_of_heat": 2.9}, {"branch": 3, "at": "q = (0, 1/7, 0)", "equivalent_wavevectors": 2, "frequency_cm-1": 17, "speed_km_per_s": 3.8, "lifetime_ps": 69, "percent_of_heat": 2.8}, {"branch": 1, "at": "q = (1/7, 0, 0)", "equivalent_wavevectors": 2, "frequency_cm-1": 12, "speed_km_per_s": 2.0, "lifetime_ps": 150, "percent_of_heat": 2.5}, {"branch": 2, "at": "q = (0, 0, 1/5)", "equivalent_wavevectors": 2, "frequency_cm-1": 12, "speed_km_per_s": 1.9, "lifetime_ps": 130, "percent_of_heat": 2.2}, {"branch": 2, "at": "q = (1/7, 1/7, 0)", "equivalent_wavevectors": 4, "frequency_cm-1": 15, "speed_km_per_s": 2.1, "lifetime_ps": 73, "percent_of_heat": 2.1}, {"branch": 3, "at": "q = (0, 0, 1/5)", "equivalent_wavevectors": 2, "frequency_cm-1": 27, "speed_km_per_s": 4.4, "lifetime_ps": 18, "percent_of_heat": 1.5}, {"branch": 1, "at": "q = (0, 1/7, 0)", "equivalent_wavevectors": 2, "frequency_cm-1": 9, "speed_km_per_s": 2.0, "lifetime_ps": 140, "percent_of_heat": 1.5}, {"branch": 3, "at": "q = (1/7, 0, 1/5)", "equivalent_wavevectors": 4, "frequency_cm-1": 34, "speed_km_per_s": 4.0, "lifetime_ps": 13, "percent_of_heat": 1.5}], "heat_capacity_weighted_anharmonic_linewidth_percent_of_frequency": 3.3, "cubic_forces_at_classical_thermal_displacements_percent_of_harmonic": 23, "four_phonon_percent_of_heat_carrying_phonons_scattering": 7, "tunnelling_percent_of_conductivity": 10}, "structure": {"origin_choice": 2, "cell": {"a": 8.235, "b": 10.699, "c": 10.869}, "sites": [["Ba", "8a", 0.125, 0.125, 0.125], ["Zn", "16f", 0.125, 0.4958, 0.125], ["As", "16g", 0.125, 0.125, 0.4287]], "relaxed_in": "r²SCAN+rVV10", "starting_structure": "a calculated one from the Alexandria database"}, "ground_state": {"method": "r²SCAN+rVV10", "program": "dft", "energy_above_hull_meV_per_atom": 59, "magnetic_order": "none"}, "notes_on_the_results": {"notes": ["The conductivity would be 7% higher without four-phonon scattering, and unchanged in the relaxation-time approximation.", "Our own correction for the longest sound waves, which phono3py's mesh samples poorly, gives 10% of the conductivity.", "The grains' walls are taken to scatter every phonon. The conductivity in grains includes 0.18 W/(m K) of tunnelling, which was calculated again with the walls' scattering added to the modes' widths. The values by axis within one grain include tunnelling.", "Tunnelling isn't calculated again for the mean values without four-phonon scattering and with one isotope of each element, but is held at 0.18 W/(m K).", "By the fitted force constants, the lowest optical mode at Γ is 44 cm⁻¹, moving the atoms mostly along a, with 72% of its kinetic energy on Ba and 27% on As; and the lowest mode of the waves that double the cell, at the zone-boundary point q = (0, 0, 1), is 10 cm⁻¹, with 56% of its kinetic energy on Ba, 25% on As and 19% on Zn. Under 40 cm⁻¹ the fit can be off by tens of cm⁻¹, and can hide a weak instability. A mode can be low because its atoms are heavy, so these shares needn't show which atom is held most loosely.", "In its harmonic spectrum, by frozen waves, a mode at Γ or on the zone's boundary is too soft, beside the calculation's noise, to be sure of its frequency or that it's real.", "The remaining notes are on the crystal's structure and ground state.", "The crystal lies 59 meV per atom above another structure of this formula, a measured one (COD 7221354) in space group Pnma.", "In r²SCAN+rVV10, a gap as narrow as this crystal's is often half the real one, or less."]}, "run_times": {"this_property": ["Drawing of randomly displaced supercells: 1 s on 4 vCPUs (Intel Xeon).", "r²SCAN+rVV10 single point, 132 runs: from 10 s (30 atoms, 32 k-points) to 97 s (50 atoms, 32 k-points) on 16 vCPUs, summing to 83 min.", "r²SCAN DFPT permittivity and Born charges with their ground state (10 atoms, 192 k-points, further k-points of its own for the field's response): 36 s on 16 vCPUs (AMD EPYC).", "phono3py and FourPhonon, phonon Boltzmann transport with three-phonon scattering and randomly sampled four-phonon processes, after a fit of force constants to given forces (10 atoms, 980 three-phonon q-points): 4.9 min on 16 vCPUs (AMD EPYC).", "Together these used 24 vCPU-hours."]}}